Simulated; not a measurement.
{"formula": "YZr4Ir5", "space_group": "P4/mmm", "property": "optical response and colour of a metal", "method": {"name": "r²SCAN", "program": "dft", "known_error": "In our tests on 21 metals, its reflectance near 633 nm missed the measured one by 4 percentage points in the median, but by 19 to 28 in copper, TiN and AuAl₂, and in an earlier test by 38 in VN."}, "notes": ["The spectrum is that of independent particles, without local fields or spin–orbit coupling. The free electrons' damping isn't calculated, but taken as 0.1 eV. The transitions between bands are smeared by 0.1 eV, and their lifetimes, which would smooth peaks and dips, are left out.", "A reflectance is a flat surface's at normal incidence, and the colour is that of its mirror reflection in daylight. They and ε are means over polarisations. The film is free-standing and has that mean ε, and the sunlight is AM1.5G. The sphere is far smaller than the wavelength, and a value for a range is a mean over photon energy. The dip is the lowest clear local minimum from 390 to 750 nm, and its place is only rough.", "The lowest plasmon is taken as the first energy at which ε₁ rises through zero with an ε₂ under 2, or under 5 if that zero is sharp. The strongest peak of energy loss can lie far higher. Over 8 eV ε₁ often grazes zero, so the plasmon can be many eV wide, and another zero could have counted. Its energy hasn't been tested against measurement."], "values": {"unscreened_plasma_energy_of_free_electrons_eV": 5.09, "least_unscreened_plasma_energy_over_polarisations_eV": 2.35, "polarisation_of_plasmon_and_onset": "across c", "lowest_plasmon_eV": 11.63, "interband_onset_eV": null, "reflectance_percent": {"450 nm": 39, "550 nm": 40, "633 nm": 49, "650 nm": 50}, "permittivity_at_633_nm": {"ε1": -1.9, "ε2": 12}, "dip_in_reflectance": {"wavelength_nm": 510, "reflectance_percent": 36}, "interband_ε2": {"0.5 eV": 83, "0.75 eV": 62, "1 eV": 32, "1.25 eV": 22, "1.5 eV": 18, "2 eV": 11, "3 eV": 14, "5 eV": 12}, "plasmonic_quality_−ε1/ε2_at_633_nm": 0.16, "colour_CIELAB": {"L*": 70, "a*": 8, "b*": 3, "C*": 8}, "sunlight_absorbed_by_an_opaque_piece_percent": 40, "daylight_through_a_10_nm_film_percent": 39, "width_of_hyperbolic_range_eV": 0.0, "absorption_of_a_small_sphere_in_water_um2_per_um3": {"400 to 700 nm": 16, "700 to 1350 nm": 6.0}, "mean_interband_ε2_from_800_to_2500_nm": 42}, "structure": {"cell": {"a": 3.289, "c": 17.019}, "sites": [["Y", "1a", 0, 0, 0], ["Zr", "2g", 0, 0, 0.2085], ["Zr", "2g", 0, 0, 0.4038], ["Ir", "1d", 0.5, 0.5, 0.5], ["Ir", "2h", 0.5, 0.5, 0.1207], ["Ir", "2h", 0.5, 0.5, 0.3095]], "relaxed_in": "r²SCAN", "starting_structure": "a guess, made by putting other elements into a known structure and scaling its cell"}, "ground_state": {"method": "r²SCAN", "program": "dft", "energy_above_hull_meV_per_atom": 81, "magnetic_order": "none"}, "notes_on_the_results": {"notes": ["The free electrons' plasma energy is 5.09 eV (6.0 across c and 2.4 along c). The plasmon is given for light polarised across c, where the crystal conducts best. That polarisation's ε₁ first rises through zero at 2.01 eV, but with an ε₂ of 12 that is too damped to count as a plasmon. The lowest zero that is sharp, or has little loss, is the plasmon at 11.63 eV.", "Up to 8 eV, the mean ε₂ of the transitions between bands has a local peak of 19 at 4.0 eV. For light polarised across c, the ε₂ of the transitions between bands is already over 1 at 0.3 eV, the lowest energy that is looked at, so no onset is given. A clear window, in which it stays under 1 just above the plasmon, is looked for only where the plasmon lies under 5 eV.", "At 633 nm, depending on the polarisation, it reflects 45% across c and 55% along c, a contrast of 10 points.", "Between 0.5 and 5 eV, a small sphere of it in water absorbs with its most prominent peak at 2.21 eV, where its cross-section for each volume is 19 μm² per μm³ and ε is 0.16 + 9.8i for the polarisation that absorbs most. By 5 eV that cross-section has risen further, to 46. The sphere's plasmon needs ε₁ near −3.5 and a small ε₂.", "From 0.3 eV, the lowest energy that is looked at, to 0.63 eV, ε₁ is negative for one polarisation and positive for another, and that is the widest of several such stretches. But to count as hyperbolic it has to be larger in size than ε₂ in both, and no such range is 0.05 eV wide. Within that stretch it comes nearest at 0.44 eV, where ε is −186 + 95i across c and 90 + 122i along c."]}, "run_times": {"this_property": ["r²SCAN single point with independent-particle optics (10 atoms, 507 k-points, 180 bands, k·p interpolation between the k-points): 1.8 min on 4 vCPUs (AMD EPYC)."]}}